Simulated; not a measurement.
{"formula": "Mg2GeSe4", "space_group": "Pnma", "property": "the gap and the moments in HISS, a hybrid with two range separations", "method": {"name": "a middle-range hybrid, starting from the crystal as relaxed in r²SCAN", "program": "dft", "run_in": "HISS", "in_general": "HISS has exact exchange only at middle range (Lucero et al., 2012). Spin–orbit coupling and zero-point motion are left out. Allowing for those, in our tests it usually beat HSE06 in main-group semiconductors above 1.5 eV (tetrahedral ones mostly within 0.3), copper and silver halides, and wide-gap ionic crystals, though there it stays too narrow. Narrower gaps were too wide, and transition-metal oxides' by up to 3 eV. The DFT code gives the levels and the moments, and our own scripts find the band edges among them.", "caveats": ["The authors of HISS fitted its three parameters partly to the band gaps of a small set of solids, and this crystal may have been among them."]}, "notes": ["The DFT code calculated the crystal as relaxed in r²SCAN, with no atom moved, in HISS, which has exact exchange only at middle range, on PBE: at most 36%, where two electrons are 0.8 Å apart, and none where they meet or are far apart."], "structure": {"cell": {"a": 13.503, "b": 7.856, "c": 6.341}, "sites": [["Mg", "4a", 0, 0, 0], ["Mg", "4c", 0.2312, 0.25, 0.4968], ["Ge", "4c", 0.4116, 0.25, 0.9108], ["Se", "4c", 0.0709, 0.25, 0.748], ["Se", "4c", 0.4073, 0.25, 0.2787], ["Se", "8d", 0.168, 0.5157, 0.2458]], "relaxed_in": "r²SCAN", "starting_structure": "a calculated one from the Materials Project"}, "values": {"band_gap_by_HISS_in_eV": 2.8, "excess_of_the_least_direct_gap_over_the_band_gap_by_HISS_in_eV": 0.12}, "notes_on_the_results": {"notes": ["Band gap (HISS): 2.80 eV, indirect, from Γ to a point near k = (0, 0, 0.33). The least direct gap is 2.93 eV, at a point near k = (0, 0, 0.3). r²SCAN's own gap is 1.87 eV, and its least direct gap is 2.02 eV. Here k is in the reciprocal axes of the conventional cell."]}, "run_times": {"this_calculation": ["HISS single point with band energies (28 atoms, 18 k-points, bands at 7 k-points): 4.4 min on 32 vCPUs (AMD EPYC)."]}}